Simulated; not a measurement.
{"formula": "TcSi", "space_group": "P2_13", "property": "plasma frequency and Fermi velocity", "method": {"name": "r²SCAN", "program": "The DFT code and BoltzTraP2 26.3.1", "known_error": "In our tests on 28 metals, its plasma frequencies missed the measured ones by 13% in the median and were mostly too high, most of all in the magnets Fe and FeSn, at 1.7 and 2.6 times the measured."}, "notes": ["BoltzTraP2 interpolated the bands from 121 irreducible k-points. The sums over the Fermi surface are at 300 K, without spin–orbit coupling. The plasma frequency is Drude's, unscreened. All electrons are taken to have one mean free path λ, which isn't calculated. Correlations that make electrons heavier are left out."], "structure": {"cell": {"a": 4.745}, "sites": [["Tc", "4a", 0.1153, 0.1153, 0.1153], ["Si", "4a", 0.4051, 0.4051, 0.4051]], "relaxed_in": "r²SCAN", "starting_structure": "a calculated one from the Materials Project"}, "values": {"plasma_frequency_eV": 3.22, "rms_fermi_velocity_1e5_m_per_s": 2.82, "resistivity_times_mean_free_path_1e-16_ohm_m2": 14.3}, "ground_state": {"method": "r²SCAN", "program": "dft", "energy_above_hull_meV_per_atom": 0, "magnetic_order": "none"}, "notes_on_the_results": {"notes": ["On their own k-mesh, these sums have 0.67 states per eV and atom at the Fermi level."]}, "run_times": {"this_property": ["r²SCAN single point with band energies, 2 runs (8 atoms, 432 k-points): 10 s (bands at 48 k-points) and 15 s (bands at 121 k-points) on 4 vCPUs (AMD EPYC).", "r²SCAN single point with band energies (8 atoms, 432 k-points, bands at 320 k-points): 12 s on 16 vCPUs (AMD EPYC).", "BoltzTraP2, band interpolation and Boltzmann transport, 2 runs (8 atoms, 5 bands): 4 s (48 irreducible k-points) and 4 s (121 irreducible k-points) on 4 vCPUs (AMD EPYC).", "Together these used 5.4 vCPU-minutes."]}}